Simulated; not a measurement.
{"formula": "ZnFeTi(PO4)3", "space_group": "R3c", "property": "infrared spectrum", "method": {"name": "r²SCAN+U (U = 2.5 eV on Fe and 1.4 eV on Ti), from the harmonic vibrations at Γ and the Born charges, with those charges from Berry phases, and with the electronic permittivity in HSE06", "program": "dft", "known_error": "In our tests of r²SCAN on 200 measured infrared and Raman lines of 41 crystals, half of the frequencies were within 1.6% and nine in ten within 7%, soft ones worst, but no intensity was compared with a measurement; none of those tests was on a magnet."}, "notes": ["In our tests HSE06's electronic permittivity was 5% below the measured one in MnO, and 7 to 25% below PBEsol+U's in four oxides.", "By symmetry, the optical modes are 17A1 + 35E, seen in both Raman and infrared spectra; and 18A2, seen in neither.", "Only a few kinds of bond are examined in naming a mode's motion, so it may also stretch others.", "The lines are at their harmonic, transverse frequencies. Stability away from Γ wasn't calculated. Intensities are areas, averaged over directions and for a mole of the formula as it's written. A relative one has the largest as 100, and is null where symmetry forbids the line. Brackets give the direction of the field that is absorbed. Only the main shares of the kinetic energy are given.", "The remaining notes are on the crystal's structure and ground state.", "In our tests on oxides, the gap in r²SCAN with a U missed measured ones by 0.5 eV on average, and was about as often too wide as too narrow.", "r²SCAN+U can choose the wrong magnetic order, or give one to a crystal that really has none."], "values": {"infrared_active_lines": 52, "strongest_line_cm-1": 915, "its_intensity_km_per_mol": 4109, "total_intensity_km_per_mol": 21577, "highest_polar_longitudinal_frequency_cm-1": 1273, "lines": [{"frequency_cm-1": 83, "symmetry": "E (⊥ c)", "relative_intensity": 0, "raman_active": true, "kinetic_energy": "Zn 87%"}, {"frequency_cm-1": 90, "symmetry": "E (⊥ c)", "relative_intensity": 1, "raman_active": true, "kinetic_energy": "O 53%, Zn 35%"}, {"frequency_cm-1": 96, "symmetry": "E (⊥ c)", "relative_intensity": 0, "raman_active": true, "kinetic_energy": "O 67%, Zn 20%"}, {"frequency_cm-1": 101, "symmetry": "E (⊥ c)", "relative_intensity": 0, "raman_active": true, "kinetic_energy": "O 53%, Zn 31%"}, {"frequency_cm-1": 102, "symmetry": "A2", "relative_intensity": null, "raman_active": false, "kinetic_energy": "O 93%", "motion": "turns PO₄ groups"}, {"frequency_cm-1": 127, "symmetry": "A2", "relative_intensity": null, "raman_active": false, "kinetic_energy": "O 50%, Zn 34%"}, {"frequency_cm-1": 134, "symmetry": "A1 (∥ c)", "relative_intensity": 0, "raman_active": true, "kinetic_energy": "O 97%", "motion": "turns PO₄ groups"}, {"frequency_cm-1": 145, "symmetry": "E (⊥ c)", "relative_intensity": 0, "raman_active": true, "kinetic_energy": "O 46%, Fe 17%, P 16%"}, {"frequency_cm-1": 166, "symmetry": "E (⊥ c)", "relative_intensity": 3, "raman_active": true, "kinetic_energy": "O 47%, Fe 30%"}, {"frequency_cm-1": 174, "symmetry": "A2", "relative_intensity": null, "raman_active": false, "kinetic_energy": "O 64%, P 19%"}, {"frequency_cm-1": 176, "symmetry": "A1 (∥ c)", "relative_intensity": 2, "raman_active": true, "kinetic_energy": "O 52%, Fe 25%"}, {"frequency_cm-1": 188, "symmetry": "A1 (∥ c)", "relative_intensity": 2, "raman_active": true, "kinetic_energy": "O 50%, Zn 30%, P 19%", "motion": "shifts PO₄ groups"}, {"frequency_cm-1": 194, "symmetry": "A2", "relative_intensity": null, "raman_active": false, "kinetic_energy": "O 61%, Zn 29%"}, {"frequency_cm-1": 202, "symmetry": "E (⊥ c)", "relative_intensity": 0, "raman_active": true, "kinetic_energy": "O 61%, Fe 18%"}, {"frequency_cm-1": 205, "symmetry": "A1 (∥ c)", "relative_intensity": 7, "raman_active": true, "kinetic_energy": "O 42%, Zn 34%"}, {"frequency_cm-1": 208, "symmetry": "E (⊥ c)", "relative_intensity": 0, "raman_active": true, "kinetic_energy": "O 57%, P 18%"}, {"frequency_cm-1": 225, "symmetry": "E (⊥ c)", "relative_intensity": 0, "raman_active": true, "kinetic_energy": "O 83%", "motion": "turns PO₄ groups"}, {"frequency_cm-1": 245, "symmetry": "E (⊥ c)", "relative_intensity": 2, "raman_active": true, "kinetic_energy": "O 80%"}, {"frequency_cm-1": 249, "symmetry": "E (⊥ c)", "relative_intensity": 7, "raman_active": true, "kinetic_energy": "O 80%", "motion": "turns PO₄ groups"}, {"frequency_cm-1": 253, "symmetry": "A2", "relative_intensity": null, "raman_active": false, "kinetic_energy": "O 38%, Fe 36%, Zn 16%"}, {"frequency_cm-1": 258, "symmetry": "A1 (∥ c)", "relative_intensity": 0, "raman_active": true, "kinetic_energy": "O 84%", "motion": "turns PO₄ groups"}, {"frequency_cm-1": 264, "symmetry": "A2", "relative_intensity": null, "raman_active": false, "kinetic_energy": "O 70%, P 22%", "motion": "shifts PO₄ groups"}, {"frequency_cm-1": 268, "symmetry": "A1 (∥ c)", "relative_intensity": 1, "raman_active": true, "kinetic_energy": "O 58%"}, {"frequency_cm-1": 270, "symmetry": "E (⊥ c)", "relative_intensity": 6, "raman_active": true, "kinetic_energy": "O 88%", "motion": "turns PO₄ groups"}, {"frequency_cm-1": 272, "symmetry": "A2", "relative_intensity": null, "raman_active": false, "kinetic_energy": "O 57%"}, {"frequency_cm-1": 281, "symmetry": "E (⊥ c)", "relative_intensity": 6, "raman_active": true, "kinetic_energy": "O 82%"}, {"frequency_cm-1": 310, "symmetry": "A1 (∥ c)", "relative_intensity": 0, "raman_active": true, "kinetic_energy": "O 64%, Ti 23%"}, {"frequency_cm-1": 321, "symmetry": "E (⊥ c)", "relative_intensity": 4, "raman_active": true, "kinetic_energy": "O 62%, Fe 27%"}, {"frequency_cm-1": 341, "symmetry": "E (⊥ c)", "relative_intensity": 54, "raman_active": true, "kinetic_energy": "O 61%, Ti 21%"}, {"frequency_cm-1": 342, "symmetry": "E (⊥ c)", "relative_intensity": 2, "raman_active": true, "kinetic_energy": "O 67%, Fe 22%"}, {"frequency_cm-1": 351, "symmetry": "A1 (∥ c)", "relative_intensity": 40, "raman_active": true, "kinetic_energy": "O 59%, Ti 19%, Fe 17%"}, {"frequency_cm-1": 365, "symmetry": "E (⊥ c)", "relative_intensity": 18, "raman_active": true, "kinetic_energy": "O 60%, Ti 37%"}, {"frequency_cm-1": 374, "symmetry": "A2", "relative_intensity": null, "raman_active": false, "kinetic_energy": "Ti 45%, O 29%, Fe 16%"}, {"frequency_cm-1": 375, "symmetry": "E (⊥ c)", "relative_intensity": 15, "raman_active": true, "kinetic_energy": "O 95%", "motion": "bends PO₄ groups"}, {"frequency_cm-1": 391, "symmetry": "A2", "relative_intensity": null, "raman_active": false, "kinetic_energy": "O 78%, P 19%"}, {"frequency_cm-1": 436, "symmetry": "E (⊥ c)", "relative_intensity": 0, "raman_active": true, "kinetic_energy": "O 85%", "motion": "bends PO₄ groups"}, {"frequency_cm-1": 437, "symmetry": "A2", "relative_intensity": null, "raman_active": false, "kinetic_energy": "O 92%", "motion": "bends PO₄ groups"}, {"frequency_cm-1": 445, "symmetry": "E (⊥ c)", "relative_intensity": 0, "raman_active": true, "kinetic_energy": "O 97%", "motion": "bends PO₄ groups"}, {"frequency_cm-1": 446, "symmetry": "A1 (∥ c)", "relative_intensity": 0, "raman_active": true, "kinetic_energy": "O 94%", "motion": "bends PO₄ groups"}, {"frequency_cm-1": 460, "symmetry": "E (⊥ c)", "relative_intensity": 0, "raman_active": true, "kinetic_energy": "O 92%", "motion": "bends PO₄ groups"}, {"frequency_cm-1": 464, "symmetry": "A2", "relative_intensity": null, "raman_active": false, "kinetic_energy": "O 86%", "motion": "bends PO₄ groups"}, {"frequency_cm-1": 471, "symmetry": "A1 (∥ c)", "relative_intensity": 0, "raman_active": true, "kinetic_energy": "O 94%", "motion": "bends PO₄ groups"}, {"frequency_cm-1": 528, "symmetry": "E (⊥ c)", "relative_intensity": 0, "raman_active": true, "kinetic_energy": "O 64%, P 34%", "motion": "bends PO₄ groups"}, {"frequency_cm-1": 533, "symmetry": "E (⊥ c)", "relative_intensity": 0, "raman_active": true, "kinetic_energy": "O 61%, P 38%", "motion": "bends PO₄ groups"}, {"frequency_cm-1": 541, "symmetry": "A1 (∥ c)", "relative_intensity": 0, "raman_active": true, "kinetic_energy": "O 54%, P 39%", "motion": "bends PO₄ groups"}, {"frequency_cm-1": 544, "symmetry": "A2", "relative_intensity": null, "raman_active": false, "kinetic_energy": "O 62%, P 36%", "motion": "bends PO₄ groups"}, {"frequency_cm-1": 548, "symmetry": "E (⊥ c)", "relative_intensity": 0, "raman_active": true, "kinetic_energy": "O 59%, P 33%", "motion": "bends PO₄ groups"}, {"frequency_cm-1": 555, "symmetry": "A2", "relative_intensity": null, "raman_active": false, "kinetic_energy": "O 59%, P 40%", "motion": "bends PO₄ groups"}, {"frequency_cm-1": 560, "symmetry": "E (⊥ c)", "relative_intensity": 0, "raman_active": true, "kinetic_energy": "O 64%, P 28%", "motion": "bends PO₄ groups"}, {"frequency_cm-1": 576, "symmetry": "A1 (∥ c)", "relative_intensity": 3, "raman_active": true, "kinetic_energy": "O 55%, P 31%", "motion": "bends PO₄ groups"}, {"frequency_cm-1": 634, "symmetry": "A1 (∥ c)", "relative_intensity": 12, "raman_active": true, "kinetic_energy": "O 56%, P 41%", "motion": "bends PO₄ groups"}, {"frequency_cm-1": 655, "symmetry": "E (⊥ c)", "relative_intensity": 1, "raman_active": true, "kinetic_energy": "O 62%, P 29%", "motion": "bends PO₄ groups"}, {"frequency_cm-1": 666, "symmetry": "E (⊥ c)", "relative_intensity": 0, "raman_active": true, "kinetic_energy": "O 62%, P 29%", "motion": "bends PO₄ groups"}, {"frequency_cm-1": 688, "symmetry": "A2", "relative_intensity": null, "raman_active": false, "kinetic_energy": "O 68%, P 23%", "motion": "bends PO₄ groups"}, {"frequency_cm-1": 915, "symmetry": "E (⊥ c)", "relative_intensity": 100, "raman_active": true, "kinetic_energy": "O 58%, P 41%", "motion": "stretches P–O antisymmetrically"}, {"frequency_cm-1": 923, "symmetry": "E (⊥ c)", "relative_intensity": 0, "raman_active": true, "kinetic_energy": "O 65%, P 35%", "motion": "stretches P–O antisymmetrically"}, {"frequency_cm-1": 969, "symmetry": "A1 (∥ c)", "relative_intensity": 31, "raman_active": true, "kinetic_energy": "O 66%, P 33%", "motion": "stretches P–O antisymmetrically"}, {"frequency_cm-1": 977, "symmetry": "E (⊥ c)", "relative_intensity": 54, "raman_active": true, "kinetic_energy": "O 72%, P 28%", "motion": "stretches P–O antisymmetrically"}, {"frequency_cm-1": 993, "symmetry": "E (⊥ c)", "relative_intensity": 5, "raman_active": true, "kinetic_energy": "O 65%, P 35%", "motion": "stretches P–O antisymmetrically"}, {"frequency_cm-1": 1001, "symmetry": "E (⊥ c)", "relative_intensity": 6, "raman_active": true, "kinetic_energy": "O 84%, P 15%", "motion": "stretches P–O"}, {"frequency_cm-1": 1010, "symmetry": "E (⊥ c)", "relative_intensity": 37, "raman_active": true, "kinetic_energy": "O 74%, P 25%", "motion": "stretches P–O"}, {"frequency_cm-1": 1017, "symmetry": "A2", "relative_intensity": null, "raman_active": false, "kinetic_energy": "O 89%", "motion": "stretches P–O"}, {"frequency_cm-1": 1047, "symmetry": "A1 (∥ c)", "relative_intensity": 4, "raman_active": true, "kinetic_energy": "O 94%", "motion": "stretches P–O"}, {"frequency_cm-1": 1084, "symmetry": "A2", "relative_intensity": null, "raman_active": false, "kinetic_energy": "O 68%, P 31%", "motion": "stretches P–O antisymmetrically"}, {"frequency_cm-1": 1094, "symmetry": "A1 (∥ c)", "relative_intensity": 0, "raman_active": true, "kinetic_energy": "O 68%, P 32%", "motion": "stretches P–O antisymmetrically"}, {"frequency_cm-1": 1117, "symmetry": "E (⊥ c)", "relative_intensity": 13, "raman_active": true, "kinetic_energy": "O 73%, P 27%", "motion": "stretches P–O antisymmetrically"}, {"frequency_cm-1": 1127, "symmetry": "E (⊥ c)", "relative_intensity": 36, "raman_active": true, "kinetic_energy": "O 71%, P 29%", "motion": "stretches P–O antisymmetrically"}, {"frequency_cm-1": 1147, "symmetry": "A2", "relative_intensity": null, "raman_active": false, "kinetic_energy": "O 70%, P 30%", "motion": "stretches P–O antisymmetrically"}, {"frequency_cm-1": 1197, "symmetry": "A1 (∥ c)", "relative_intensity": 46, "raman_active": true, "kinetic_energy": "O 68%, P 32%", "motion": "stretches P–O antisymmetrically"}, {"frequency_cm-1": 1235, "symmetry": "A2", "relative_intensity": null, "raman_active": false, "kinetic_energy": "O 66%, P 34%", "motion": "stretches P–O antisymmetrically"}]}, "structure": {"cell": {"a": 8.553, "c": 20.529}, "sites": [["Zn", "6a", 0, 0, -0.0002], ["Fe", "6a", 0, 0, 0.1417], ["Ti", "6a", 0, 0, 0.3533], ["P", "18b", 0.0386, 0.3708, 0.4131], ["O", "18b", 0.0029, 0.1912, 0.8076], ["O", "18b", 0.0179, 0.1811, 0.4222], ["O", "18b", 0.1437, 0.4635, 0.3527], ["O", "18b", 0.1664, 0.4828, 0.7396]], "relaxed_in": "r²SCAN+U (U = 2.5 eV on Fe and 1.4 eV on Ti)", "starting_structure": "a calculated one from the Materials Project"}, "ground_state": {"method": "r²SCAN+U", "program": "dft", "energy_above_hull_meV_per_atom": 9, "magnetic_order": "antiferromagnetic"}, "notes_on_the_results": {"notes": ["The Born charges, as means over directions and each element's atoms, are 2.60 for Zn, 3.94 for Fe, 5.51 for Ti, 4.36 for P and −2.09 for O. A line's dipole needn't follow from the mean Born charges, since their principal values run from 3.58 to 5.17 for P and from −4.54 to −1.00 for O."]}, "run_times": {"this_property": ["r²SCAN+U finite-difference Γ-point phonons with their ground state (36 atoms, 50 k-points, spin-polarised): 28 min on 16 vCPUs (AMD EPYC).", "r²SCAN+U single point with Berry-phase polarisation, 37 runs (36 atoms, 4×4×4 k-mesh, spin-polarised): 28 to 64 s each on 16 vCPUs (AMD EPYC), summing to 31 min.", "HSE06 single point (36 atoms, 16 k-points, spin-polarised): 49 s on 16 vCPUs (AMD EPYC).", "HSE06 DFPT permittivity and Born charges with their ground state (36 atoms, 16 k-points, further k-points of its own for the field's response, spin-polarised): 7.3 min on 32 vCPUs (AMD EPYC).", "Together these used 20 vCPU-hours."]}}